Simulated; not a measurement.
{"formula": "CuMnSnS4", "space_group": "Imma", "property": "Mössbauer parameters", "of": {"nucleus": "119Sn"}, "method": {"name": "r²SCAN", "program": "dft", "known_error": "In our tests its isomer shifts missed 27 measured ones by 0.12 mm/s on average, and its splittings were typically a quarter off, and too large for tin(II)."}, "notes": ["The parameters are for atoms at rest. Velocities are for the γ ray of 23.87 keV. The splitting has the sign of eQVzz, for the excited level's tabulated quadrupole moment Q of −132 mb (Stone, IAEA, INDC(NDS)-0833, 2021).", "The hyperfine field rests on the calculated magnetic order, leaves out its orbital and dipolar parts, and isn't given as a value. At Sb in Pd₂MnSb it was 15% too large (Phys. Rev. C 13, OSTI 7362589).", "The isomer shift is against CaSnO₃ or SnO₂, from the density at the nucleus by a straight line that is fitted to the measured shifts of 27 sites. How well it ranks similar crystals hasn't been tested.", "Spin–orbit coupling is left out, which can move the gradients at and beside Sn. In our tests it moved some heavy elements' by next to nothing, and Bi's in Bi₂Se₃ by over half.", "The gradients are those of the magnetic state, whose order, uneven filling of the orbitals or slight distortion can give a site a gradient or an asymmetry that the structure's symmetry forbids.", "The remaining notes are on the crystal's structure and ground state.", "Without a U, r²SCAN can turn an insulating sulfide or selenide with moments into a metal, as r²SCAN did GaV₄S₈ in our tests, though most such metals had no gap in HSE06 either.", "r²SCAN can give a metal moments that are too large, or that the real one lacks, and can choose the wrong order."], "values": {"sites": {"Sn": {"isomer_shift_mm_per_s": 1.26, "quadrupole_splitting_mm_per_s": 0.14, "Vzz_1e21_V_per_m2": -1.5, "asymmetry": 0.73, "Vzz_axis": "towards a neighbouring S", "contact_hyperfine_field_T": null}}}, "structure": {"cell": {"a": 7.166, "b": 7.311, "c": 10.295}, "sites": [["Cu", "4e", 0, 0.25, 0.6369], ["Mn", "4c", 0.25, 0.25, 0.25], ["Sn", "4a", 0, 0, 0], ["S", "8h", 0, 0.0164, 0.248], ["S", "8i", 0.2494, 0.25, 0.4942]], "relaxed_in": "r²SCAN", "starting_structure": "a calculated one from the Alexandria database"}, "ground_state": {"method": "r²SCAN", "program": "dft", "energy_above_hull_meV_per_atom": 3, "magnetic_order": "ferromagnetic"}, "notes_on_the_results": {"notes": ["At Sn the calculation gives a contact hyperfine field of +27.3 T, counted as positive along the crystal's net spin moment.", "By Löwdin's projections, Sn's valence shell holds 1.20 s and 1.98 p electrons, of which the p orbital along the axis of Vzz holds 0.67 electrons, and the two across it 0.66 each on average. These counts move charge from anions to cations, so they compare only between sites with like neighbours, and to about 0.03 electron. In our tests an imbalance of under 0.2 electron followed the gradient poorly. In a few test crystals an s electron was worth about +3.6 mm/s of shift, and a p electron −0.4."]}, "run_times": {"this_property": ["r²SCAN single point with electric field gradients, 2 runs (14 atoms, spin-polarised): 45 s (7×7×7 k-mesh) and 76 s (9×9×9 k-mesh) on 16 vCPUs (AMD EPYC).", "r²SCAN single point (14 atoms, 7×7×7 k-mesh, spin-polarised): 64 s on 16 vCPUs (AMD EPYC).", "Together these used 49 vCPU-minutes."]}}